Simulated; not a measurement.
{"material": "amorphous SiO₂/largely crystalline HfO₂ with an oxide layer of 75% Ca and 25% Zr", "family": "dipole layers between amorphous silica and largely crystalline hafnia", "design": {"dopant": "Ca", "codopant": "Zr", "share": 25}, "added_cations_1e14_per_cm2": {"Ca": 5.44, "Zr": 1.81}, "method": "Learned potentials made this structure. NEP89 quenched the two films, and PET-MAD relaxed them, and then, with every mass set to 25 u, melted the middle of the stack at 5000 K, held it at 3200 K for 4.5 ps, cooled it to 1400 K in 9 ps and then to 100 K, and relaxed it. r²SCAN at 500 eV (PAW, Γ point, dipole correction) then relaxed it for up to 12 steps, towards 0.12 eV/Å. Atoms tagged 0 stayed where the potentials put them, and those tagged 2 moved as one body. The undoped stacks' and crystalline oxides' values were calculated beforehand in the DFT code, with the same PAW files. A threshold shift is the vacuum step of a blank, which is the same stack with a layer of HfO₂, less this stack's.", "check_against_measurements": "This method missed its check: for six elements, differences between mean shifts were 0.32 V off, where 0.25 was allowed and predicting no change gives 0.44. That supports a large change's direction, and not its size. The other quantities are unchecked. No measured shift was compared for Ca. No measured shift was compared for Zr.", "limits": "There is no silicon channel, gate metal or fixed charge, and the layer was put at the interface by hand. The potentials have no explicit long-range electrostatics. PET-MAD's energies favour large dipoles more than r²SCAN's do, so it probably exaggerates differences between layers. The slab's free faces can set its gap. The melt's height is fixed by an assumed volume for each oxide, which the added thickness mostly repeats.", "note": "This is one small glass. Its step scatters from glass to glass by 0.6 to 1.2 V, depending on the layer, so only the mean of many is a prediction. A state's shares are as the DFT code divides it among the atoms, and another division would give other shares.", "zero_of_the_shifts": "The blank only adds HfO₂ to HfO₂, which should shift nothing, yet its vacuum step lies 0.26 ± 0.05 V from that of the stack with no layer, for an unknown cause. So the zero of these shifts is unsure by about that much, and those from the blank were mostly more negative than the measured ones.", "threshold_shift_of_all_cells_V": {"mean": -0.646, "standard_error": 0.07, "cells": 127, "mean_from_the_stack_with_no_layer": -0.382}, "r2SCAN": {"vacuum_step_hafnia_less_silica_eV": -0.222, "slab_gap_eV": 4.48, "highest_filled_state_shares": {"O": 0.95, "Si": 0.0, "Hf": 0.04, "Ca": 0.0, "Zr": 0.0}, "lowest_empty_state_shares": {"O": 0.4, "Si": 0.0, "Hf": 0.53, "Ca": 0.0, "Zr": 0.07}, "threshold_shift_V": -1.555, "largest_force_left_eV_per_angstrom": 0.114, "dopants": {"Ca": {"effective_coordination_number": 4.8, "oxygen_bond_angstrom": 2.344, "share_of_its_oxygens_on_Si": 0.79, "share_of_its_oxygens_on_Hf": 0.5}, "Zr": {"effective_coordination_number": 5.77, "oxygen_bond_angstrom": 2.089, "share_of_its_oxygens_on_Si": 0.25, "share_of_its_oxygens_on_Hf": 0.83}}, "Si_O_Si_bridges": 37, "oxygens_on_one_Si": 22, "O_O_bonds": 0}, "structure_from_the_learned_potentials": {"cell_angstrom": [10.5, 10.5, 29.0], "elements": "O O Si O Si Si Si O O O O Si O O O O O O O Si O Si O Si O Si Si O O Si O Si O O O O O Si O O Si O Si Si O O Si O O O O Si Si O O O Si O Si O O O O O O O O Si O Si Si O O O O O Hf O O Hf Hf Hf O O Hf O O O O O Hf O O Hf Hf Hf Hf O O O O O Hf O Hf O O O Hf O O O O O O O Hf Hf Hf Hf Hf O Hf Hf O O O O O O Hf O O Hf O O O Hf O O Hf O O O Ca Zr O Ca O O Ca Zr O Ca O Ca O O O O O Ca", "tags": "101011100100100101101010100100100100001110111010000001001110011101100010112121111111211222211212121111211221211222221111112121111111211112211111111111111111111111", "positions_angstrom": [[3.658, 1.569, 9.988], [4.858, 1.587, 7.571], [3.902, 7.697, 10.018], [4.294, 5.002, 6.649], [4.674, 1.464, 13.435], [9.501, 1.296, 13.889], [3.018, 4.189, 16.407], [9.667, 4.363, 6.054], [8.791, 8.791, 8.197], [9.84, 10.441, 14.704], [9.619, 6.216, 7.717], [8.195, 3.984, 6.675], [2.323, 7.601, 10.346], [8.882, 0.385, 5.103], [7.023, 5.058, 6.318], [5.32, 1.448, 14.946], [2.601, 3.229, 5.838], [1.044, 7.217, 12.449], [9.891, 1.144, 12.276], [2.325, 1.642, 5.939], [10.194, 7.387, 10.031], [7.65, 1.052, 5.948], [5.363, 7.751, 17.97], [9.894, 7.629, 8.454], [3.442, 6.404, 13.557], [5.708, 5.776, 6.906], [1.197, 8.036, 6.178], [6.739, 6.697, 15.829], [0.794, 8.129, 7.775], [0.125, 5.529, 6.623], [4.702, 6.369, 10.704], [8.999, 10.402, 8.203], [2.305, 1.253, 7.542], [4.008, 9.942, 17.619], [0.942, 1.291, 5.196], [7.701, 0.554, 7.5], [5.988, 5.991, 8.494], [3.509, 1.893, 8.448], [8.494, 9.508, 12.036], [6.043, 5.44, 12.733], [6.325, 8.256, 15.488], [0.524, 9.231, 5.325], [6.246, 6.253, 11.351], [0.898, 7.911, 11.015], [9.289, 4.66, 16.279], [8.339, 3.732, 8.271], [1.874, 6.006, 13.195], [3.242, 3.494, 8.458], [4.696, 9.592, 7.015], [5.389, 7.23, 6.245], [7.774, 2.646, 5.896], [4.857, 0.524, 6.313], [4.173, 8.086, 6.922], [8.059, 1.924, 14.236], [3.883, 7.493, 8.416], [3.593, 0.827, 5.33], [9.654, 10.345, 11.298], [8.715, 7.058, 13.313], [6.955, 4.581, 9.176], [1.544, 5.079, 7.283], [6.196, 0.616, 5.415], [5.95, 3.448, 9.633], [0.07, 2.445, 14.408], [0.544, 9.509, 11.191], [0.556, 6.672, 5.557], [9.144, 0.318, 9.791], [6.775, 8.728, 13.97], [10.387, 0.167, 5.682], [2.803, 8.039, 6.062], [2.924, 4.26, 7.053], [7.818, 8.224, 12.789], [10.269, 0.291, 7.293], [5.073, 2.822, 20.669], [8.521, 1.011, 21.067], [6.12, 4.556, 22.074], [9.826, 7.914, 16.747], [1.845, 6.302, 23.051], [5.042, 6.362, 20.783], [6.98, 9.306, 16.53], [1.54, 6.516, 19.409], [6.907, 2.298, 15.862], [5.92, 9.778, 18.162], [1.935, 9.229, 16.109], [7.572, 9.686, 19.427], [9.53, 1.053, 22.828], [7.456, 2.682, 19.48], [4.46, 3.018, 12.819], [6.118, 1.055, 22.081], [8.316, 2.803, 23.175], [3.175, 8.054, 23.012], [7.008, 6.308, 21.455], [1.054, 1.289, 16.996], [9.726, 9.955, 18.236], [1.846, 9.799, 23.054], [4.029, 8.118, 21.12], [7.009, 2.804, 21.456], [1.809, 2.524, 19.219], [8.314, 6.297, 23.171], [6.877, 3.995, 17.47], [0.36, 8.061, 19.804], [0.539, 1.21, 19.882], [8.496, 7.915, 21.022], [9.532, 4.554, 22.816], [1.44, 4.25, 16.849], [5.236, 2.781, 18.626], [3.171, 1.051, 23.002], [0.094, 2.795, 22.112], [3.593, 1.518, 19.219], [7.009, 9.805, 21.459], [8.527, 4.594, 20.938], [4.834, 4.727, 18.941], [8.314, 9.799, 23.181], [0.093, 6.301, 22.115], [0.092, 9.799, 22.124], [6.118, 8.055, 22.082], [0.806, 4.548, 23.888], [3.993, 4.669, 21.049], [4.042, 0.974, 21.203], [0.219, 6.131, 16.396], [8.542, 4.478, 18.807], [4.619, 4.725, 14.044], [2.2, 4.514, 19.615], [9.531, 8.054, 22.824], [9.162, 8.051, 18.97], [3.173, 4.555, 23.0], [2.603, 6.39, 21.219], [3.643, 2.967, 17.267], [2.775, 9.831, 21.255], [8.707, 1.779, 16.946], [10.113, 3.147, 18.623], [5.873, 5.856, 17.605], [5.166, 9.819, 20.339], [0.805, 1.054, 23.897], [9.237, 1.204, 19.124], [2.03, 4.67, 12.269], [4.692, 8.369, 15.38], [6.056, 1.278, 17.524], [1.844, 2.8, 23.049], [0.804, 8.048, 23.896], [1.845, 6.741, 17.4], [0.108, 9.816, 16.419], [4.093, 5.45, 16.342], [7.417, 6.244, 19.06], [2.59, 2.643, 21.187], [5.579, 0.479, 10.276], [10.354, 2.835, 16.429], [6.201, 3.993, 14.998], [3.234, 0.853, 16.097], [5.477, 0.516, 12.431], [1.004, 5.892, 14.592], [7.957, 5.32, 14.347], [3.394, 8.133, 17.112], [6.717, 7.763, 11.639], [4.492, 8.967, 13.026], [7.403, 5.476, 10.477], [1.889, 2.609, 13.096], [4.506, 9.028, 10.623], [3.12, 7.813, 19.24], [3.189, 0.821, 13.704], [3.018, 3.676, 14.865], [10.028, 5.962, 18.574], [4.002, 3.92, 10.68]]}, "structure_after_r2SCAN": {"cell_angstrom": [10.5, 10.5, 29.0], "elements": "O O Si O Si Si Si O O O O Si O O O O O O O Si O Si O Si O Si Si O O Si O Si O O O O O Si O O Si O Si Si O O Si O O O O Si Si O O O Si O Si O O O O O O O O Si O Si Si O O O O O Hf O O Hf Hf Hf O O Hf O O O O O Hf O O Hf Hf Hf Hf O O O O O Hf O Hf O O O Hf O O O O O O O Hf Hf Hf Hf Hf O Hf Hf O O O O O O Hf O O Hf O O O Hf O O Hf O O O Ca Zr O Ca O O Ca Zr O Ca O Ca O O O O O Ca", "tags": "101011100100100101101010100100100100001110111010000001001110011101100010112121111111211222211212121111211221211222221111112121111111211112211111111111111111111111", "positions_angstrom": [[3.658, 1.56, 9.982], [4.858, 1.587, 7.571], [3.907, 7.715, 10.019], [4.294, 5.002, 6.649], [4.851, 1.554, 13.324], [9.64, 1.412, 13.765], [3.14, 4.225, 16.303], [9.667, 4.363, 6.054], [8.791, 8.791, 8.197], [9.982, 10.548, 14.555], [9.619, 6.216, 7.717], [8.195, 3.984, 6.675], [2.328, 7.588, 10.313], [8.882, 0.385, 5.103], [7.023, 5.058, 6.318], [5.481, 1.527, 14.835], [2.601, 3.229, 5.838], [1.069, 7.228, 12.422], [10.024, 1.234, 12.156], [2.325, 1.642, 5.939], [10.194, 7.39, 10.026], [7.65, 1.052, 5.948], [5.528, 7.827, 17.821], [9.894, 7.629, 8.454], [3.468, 6.431, 13.494], [5.708, 5.776, 6.906], [1.197, 8.036, 6.178], [6.814, 6.757, 15.66], [0.794, 8.129, 7.775], [0.125, 5.529, 6.623], [4.747, 6.409, 10.682], [8.999, 10.402, 8.203], [2.305, 1.253, 7.542], [4.196, 10.041, 17.504], [0.942, 1.291, 5.196], [7.701, 0.554, 7.5], [5.988, 5.991, 8.494], [3.509, 1.893, 8.448], [8.548, 9.626, 11.988], [6.13, 5.621, 12.72], [6.4, 8.315, 15.324], [0.524, 9.231, 5.325], [6.312, 6.324, 11.28], [0.912, 7.915, 10.991], [9.4, 4.743, 16.278], [8.339, 3.732, 8.271], [1.925, 6.001, 13.116], [3.242, 3.494, 8.458], [4.696, 9.592, 7.015], [5.389, 7.23, 6.245], [7.774, 2.646, 5.896], [4.857, 0.524, 6.313], [4.173, 8.086, 6.922], [8.208, 2.055, 14.104], [3.883, 7.493, 8.416], [3.593, 0.827, 5.33], [9.731, 10.405, 11.246], [8.782, 7.148, 13.168], [6.958, 4.556, 9.154], [1.544, 5.079, 7.283], [6.196, 0.616, 5.415], [5.931, 3.429, 9.56], [0.211, 2.555, 14.278], [0.593, 9.523, 11.135], [0.556, 6.672, 5.557], [9.192, 0.364, 9.752], [6.767, 8.751, 13.776], [10.387, 0.167, 5.682], [2.803, 8.039, 6.062], [2.924, 4.26, 7.053], [7.864, 8.296, 12.633], [10.269, 0.291, 7.293], [5.285, 2.91, 20.54], [8.722, 1.101, 20.928], [6.333, 4.647, 21.932], [9.991, 8.002, 16.611], [2.058, 6.393, 22.909], [5.268, 6.454, 20.623], [7.093, 9.376, 16.335], [1.733, 6.599, 19.295], [7.073, 2.386, 15.759], [6.11, 9.855, 18.019], [2.093, 9.337, 15.983], [7.776, 9.778, 19.274], [9.743, 1.144, 22.687], [7.658, 2.785, 19.34], [4.584, 3.102, 12.739], [6.331, 1.146, 21.939], [8.529, 2.894, 23.033], [3.387, 8.145, 22.87], [7.221, 6.399, 21.314], [1.203, 1.363, 16.817], [9.936, 10.041, 18.096], [2.058, 9.89, 22.912], [4.242, 8.209, 20.986], [7.221, 2.896, 21.314], [2.013, 2.62, 19.11], [8.527, 6.389, 23.029], [7.012, 4.052, 17.32], [0.571, 8.166, 19.687], [0.737, 1.286, 19.737], [8.695, 8.002, 20.879], [9.745, 4.645, 22.674], [1.58, 4.334, 16.759], [5.4, 2.861, 18.508], [3.383, 1.142, 22.86], [0.306, 2.887, 21.97], [3.789, 1.587, 19.112], [7.221, 9.896, 21.317], [8.738, 4.691, 20.793], [4.986, 4.804, 18.796], [8.526, 9.89, 23.04], [0.305, 6.392, 21.973], [0.305, 9.89, 21.982], [6.33, 8.146, 21.941], [1.018, 4.64, 23.747], [4.217, 4.771, 20.928], [4.26, 1.058, 21.076], [0.363, 6.212, 16.325], [8.731, 4.549, 18.624], [4.738, 4.818, 14.011], [2.367, 4.608, 19.49], [9.743, 8.145, 22.682], [9.385, 8.155, 18.844], [3.385, 4.646, 22.859], [2.832, 6.476, 21.088], [3.738, 3.025, 17.205], [2.993, 9.918, 21.124], [8.884, 1.852, 16.818], [10.304, 3.222, 18.493], [6.04, 5.935, 17.483], [5.381, 9.903, 20.196], [1.018, 1.145, 23.756], [9.437, 1.278, 18.994], [2.104, 4.694, 12.15], [4.767, 8.441, 15.265], [6.225, 1.359, 17.406], [2.057, 2.892, 22.907], [1.017, 8.139, 23.754], [2.017, 6.825, 17.269], [0.267, 9.919, 16.27], [4.246, 5.453, 16.186], [7.599, 6.308, 18.884], [2.806, 2.739, 21.058], [5.628, 0.494, 10.184], [10.52, 2.924, 16.308], [6.358, 4.053, 14.861], [3.401, 0.941, 15.994], [5.638, 0.614, 12.308], [1.035, 5.83, 14.491], [8.105, 5.392, 14.221], [3.536, 8.25, 17.023], [6.877, 7.827, 11.389], [4.433, 9.152, 13.006], [7.418, 5.422, 10.455], [2.037, 2.623, 12.987], [4.493, 9.061, 10.611], [3.306, 7.903, 19.117], [3.381, 0.846, 13.582], [3.143, 3.674, 14.775], [10.228, 6.063, 18.473], [4.014, 3.995, 10.648]]}, "run_times": ["melt and quench of 2 cells with the learned potential PET-MAD, 64 runs (162 atoms): 1,955 to 5,903 s each on 4 vCPUs (AMD EPYC, Intel Xeon).", "r²SCAN relaxation, 127 runs (162 atoms): 81 to 926 s each on 16 vCPUs (AMD EPYC, Intel Xeon).", "HSE06 single point, 4 runs (162 atoms): 489 to 983 s each on 16 vCPUs (AMD EPYC, Intel Xeon)."]}